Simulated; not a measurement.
{"formula": "GaAlSb2", "space_group": "P-4m2", "property": "a dopant's or impurity's charge states, levels and formation energy", "of": {"defect": "C on Al's site"}, "series": ["Guests on Al's site in GaAlSb2 (P-4m2)", "C on Al's site in different crystals"], "results": {"r²SCAN+rVV10": {"method": {"name": "r²SCAN+rVV10 supercell at one k-point, searched from several starting structures in PBEsol, corrected for its size, and set against HSE06's band edges, with the energies of the states that are stable or nearly so from a larger supercell of 96 atoms at four k-points", "program": "VASP 6.6.1 for the supercells and the alignment of the band edges, and our DFT code for the host's permittivities, gap in HSE06 and competing phases, with our own scripts for the search, the relaxations and the size correction", "known_error": "As it's run here, 16 levels of single donors were 0.12 eV from measured ones on average, or 39% of their mean depth. It gave no value for 4 more, which may be the harder ones. The tests of the method as it's run here weren't blind: the calculation, and our rules for which values count, were refined after results on those cases had been seen, though nothing was fitted to them. With earlier builds and no larger supercell, a blind test missed our pass mark on 20 donors, whose depths were 0.15 eV from measured ones on average (75% of the mean depth). Formation energies were checked only for 8 interstitial 3d metals in Si, and were 0.43 eV (16%) from measured ones on average, and mostly too low.", "formation_energies": "They are VASP's, all raised by 0.09 eV, which is our DFT code's difference from it on single points at a charge of +1, each with its own elements. That is because VASP's PAW files here are lighter."}, "values": {"host_band_gap_in_HSE06_eV": 1.09, "stable_charges": [1, 0, -1], "transition_levels": [{"charges": "+1/0", "above_valence_band_eV": 0.67, "below_conduction_band_eV": 0.42}, {"charges": "0/-1", "above_valence_band_eV": 1.0, "below_conduction_band_eV": 0.1}], "formation_energy_with_fermi_level_at_valence_band_top_eV": {"+1": 3.47, "0": 4.14, "-1": 5.13, "-2": 7.03}, "formation_energy_with_fermi_level_in_mid_gap_eV": 4.02, "growth_for_these_energies": {"favours_the_defect": "most", "chemical_potentials_from_elements_at_0_K_eV": {"C": 0.0, "Al": -0.48}, "in_equilibrium_with": ["elemental C", "elemental Sb", "solid AlSb from the Materials Project"]}, "unpaired_electrons": {"+1": 0, "0": 1, "-1": 0}, "capture_of_a_carrier": {"check_of_the_relaxation_energy": {"method": "r²SCAN+rVV10 in VASP, on its own structures, corrected for each cell's size", "in_the_first_supercell_at_one_k_point_eV": 0.08, "in_96_atoms_with_four_k_points_eV": 0.08}, "charge_before": 0, "captures": "hole", "zero_phonon_line_eV": 0.67, "relaxation_energy_eV": 0.08, "mean_phonon_energy_meV": null, "huang_rhys_factor": null, "classical_barrier_to_nonradiative_capture_eV": null, "emission_peak_if_radiative_eV": 0.59, "emission_width_at_300_K_eV": 0.15}}, "bader_charges": {"method": "Bader's partition of r²SCAN+rVV10's density in our DFT code, on VASP's structures and spins, in units of e. They are usually much smaller than formal charges.", "by_the_cell's_charge": {"+1": {"guest": -1.12, "atom_that_it_replaces": 1.84, "nearest_neighbours": [{"element": "Sb", "count": 4, "mean_charge": -0.24, "in_the_perfect_crystal": -1.12}]}, "0": {"guest": -1.01, "atom_that_it_replaces": 1.84, "nearest_neighbours": [{"element": "Sb", "count": 4, "mean_charge": -0.34, "in_the_perfect_crystal": -1.12}]}, "−1": {"guest": -0.91, "atom_that_it_replaces": 1.84, "nearest_neighbours": [{"element": "Sb", "count": 4, "mean_charge": -0.43, "in_the_perfect_crystal": -1.12}]}}}, "second_code": {"method": "Our DFT code repeated the stable states in r²SCAN+rVV10 as single points on VASP's structures and spins, with its own PAW files and its own energies of the elements. It then searched each for a lower electronic state, with the spin free and the atoms held. The structures, the band edges, any change in a larger supercell and any hydrogen-like estimate are taken from the first calculation, so those aren't checked.", "levels_above_valence_band": {"(+1/0)": {"VASP_eV": 0.67, "dft_eV": 0.68, "difference_as_percent_of_the_gap": 1.0}, "(0/−1)": {"VASP_eV": 1.0, "dft_eV": 1.0, "difference_as_percent_of_the_gap": 0.6}}, "formation_energy_from_the_elements_in_mid_gap": {"VASP_eV": 4.41, "dft_eV": 4.5, "difference_as_percent": 1.9}, "search_by_charge": {"+1": "It found no state more than 0.05 eV lower.", "0": "It found no state more than 0.05 eV lower.", "−1": "It found no state more than 0.05 eV lower."}}, "g0w0": {"method": "Our DFT code ran G₀W₀ from r²SCAN, without spin–orbit coupling, on the host's own cell, with a k-mesh of 5×5×3, and on the defect's closed shells, with the supercell's 48 sites and one k-point. A closed shell's quasiparticle gives the level with the atoms held, and our own code corrects that for the cell's size, taking its charge as a point. VASP's energy of the relaxation that follows is added where an electron leaves, and subtracted where one arrives. A level that takes several electrons at once is the mean of its steps. These levels weren't converged in the cell's size or checked against measurements, and a d or f level can depend strongly on the functional from which G₀W₀ starts.", "host's_gap_eV": 1.2, "levels": {"(+1/0)": {"r²SCAN+rVV10's_level_as_percent_of_HSE06's_gap": 61, "G₀W₀'s_level_above_its_valence_band_eV": 0.73, "as_percent_of_its_gap": 61, "steps": [{"from_charge": 1, "to_charge": 0, "G₀W₀'s_level_with_the_atoms_held_eV": 0.83, "r²SCAN+rVV10's_relaxation_energy_eV": 0.12, "change_in_a_larger_supercell_eV": 0.01}]}, "(0/−1)": {"r²SCAN+rVV10's_level_as_percent_of_HSE06's_gap": 91, "G₀W₀'s_level_above_its_valence_band_eV": 1.07, "as_percent_of_its_gap": 89, "steps": [{"from_charge": -1, "to_charge": 0, "G₀W₀'s_level_with_the_atoms_held_eV": 0.99, "r²SCAN+rVV10's_relaxation_energy_eV": 0.07}]}}}}, "HSE06": {"method": {"name": "HSE06 supercell at one k-point, with the atoms relaxed from where r²SCAN+rVV10 left them after a search in PBEsol, and corrected for its size, with r²SCAN+rVV10's changes of energy in a larger supercell of 96 atoms at four k-points", "program": "Our DFT code, after the semilocal runs in VASP 6.6.1, with our own scripts for the search, the relaxations and the size correction", "known_error": "As it's run here, 19 levels of single donors were 0.10 eV from measured ones on average, or 32% of their mean depth. It gave no value for 1 more, which may be the harder ones. The tests of the method as it's run here weren't blind: the calculation, and our rules for which values count, were refined after results on those cases had been seen, though nothing was fitted to them. With an earlier build of VASP, no larger supercell and the atoms held, a blind test missed our pass mark on 20 donors, whose depths were 0.13 eV from measured ones on average (59% of the mean depth)."}, "values": {"host_band_gap_eV": 1.09, "stable_charges": [1, 0, -1], "transition_levels": [{"charges": "+1/0", "above_valence_band_eV": 0.73, "below_conduction_band_eV": 0.37}, {"charges": "0/-1", "above_valence_band_eV": 1.02, "below_conduction_band_eV": 0.08}], "capture_of_a_carrier": {"check_of_the_relaxation_energy": {"method": "r²SCAN+rVV10 in VASP, on its own structures, corrected for each cell's size", "in_the_first_supercell_at_one_k_point_eV": 0.08, "in_96_atoms_with_four_k_points_eV": 0.08}, "charge_before": 0, "captures": "hole", "zero_phonon_line_eV": 0.73, "relaxation_energy_eV": 0.1, "mean_phonon_energy_meV": null, "huang_rhys_factor": null, "classical_barrier_to_nonradiative_capture_eV": null, "emission_peak_if_radiative_eV": 0.62, "emission_width_at_300_K_eV": 0.17}}}, "DD-RSH-CAM": {"method": {"name": "DD-RSH-CAM supercell at one k-point, with the atoms relaxed from where r²SCAN+rVV10 left them after a search in PBEsol, and corrected for its size, with r²SCAN+rVV10's changes of energy in a larger supercell of 96 atoms at four k-points", "program": "Our DFT code, after the semilocal runs in VASP 6.6.1, with our own scripts for the search, the relaxations and the size correction", "known_error": "As it's run here, 20 levels of single donors were 0.15 eV from measured ones on average, or 50% of their mean depth, and mostly too deep. The tests of the method as it's run here weren't blind: the calculation, and our rules for which values count, were refined after results on those cases had been seen, though nothing was fitted to them. With an earlier build of VASP, no larger supercell and the atoms held, a blind test missed our pass mark on 17 donors, whose depths were 0.19 eV from measured ones on average (79% of the mean depth)."}, "values": {"host_band_gap_eV": 1.16, "stable_charges": [1, 0, -1], "transition_levels": [{"charges": "+1/0", "above_valence_band_eV": 0.64, "below_conduction_band_eV": 0.52}, {"charges": "0/-1", "above_valence_band_eV": 0.95, "below_conduction_band_eV": 0.21}], "capture_of_a_carrier": {"check_of_the_relaxation_energy": {"method": "r²SCAN+rVV10 in VASP, on its own structures, corrected for each cell's size", "in_the_first_supercell_at_one_k_point_eV": 0.08, "in_96_atoms_with_four_k_points_eV": 0.08}, "charge_before": 0, "captures": "hole", "zero_phonon_line_eV": 0.64, "relaxation_energy_eV": 0.1, "mean_phonon_energy_meV": null, "huang_rhys_factor": null, "classical_barrier_to_nonradiative_capture_eV": null, "emission_peak_if_radiative_eV": 0.55, "emission_width_at_300_K_eV": 0.17}}}}, "agreement": "The functionals r²SCAN+rVV10, HSE06 and DD-RSH-CAM agree that this defect can turn positive (a donor level) or negative (an acceptor level), and that it is stable at a charge of +1, 0 and −1. A level counts here however deep it is, and needn't dope the crystal. Of the levels that can be compared, (+1/0) differs most: r²SCAN+rVV10, HSE06 and DD-RSH-CAM put it 61%, 67% and 55% of the way up their gaps, and differ by 12% of the gap. These results aren't independent: the hybrids start from r²SCAN+rVV10's structures and spins, or from each other's, and try no other charge, and r²SCAN+rVV10 takes HSE06's band edges.", "formation_energy_from_the_elements_in_mid_gap": {"about": "The guest comes from its element at 0 K, and any atom that it replaces returns to its own, so no compound limits their chemical potentials. The Fermi level is in the middle of HSE06's gap, and each method has its own lowest charge there. The elements have r²SCAN's structures and magnetic orders in each method, but for weak moments and moves worth under 0.05 eV, and any change that r²SCAN found in a larger supercell is added in each. Unless it's noted otherwise, the r²SCAN and rev-vdW-DF2 values are VASP's, shifted by our DFT code's difference from it on single points in r²SCAN. The HSE06 value comes from the same code and supercells as its levels, with no dispersion forces. The rev-vdW-DF2 value comes from single points in VASP on r²SCAN's structures and spins, at each charge within 0.5 eV of the lowest in r²SCAN. HSE06's and rev-vdW-DF2's formation energies haven't been checked against measurements.", "r²SCAN+rVV10": {"program": "VASP, shifted towards our DFT code", "charge": 1, "energy_eV": 4.5}, "HSE06": {"program": "our DFT code", "charge": 1, "energy_eV": 4.72, "by_charge_with_fermi_level_at_valence_band_top_eV": {"+1": 4.17, "0": 4.9, "−1": 5.92}}, "rev-vdW-DF2": {"program": "VASP, shifted towards our DFT code", "charge": 1, "energy_eV": 4.02}, "agreement": {"on_the_sign": "they agree", "spread_eV": 0.7, "spread_as_percent_of_the_mean_size": 16}}, "explaining_quantities": {"about": "These are for the first supercell, and the charges that came out stable, except those whose energy is only an estimate. Each functional relaxes from the last one's structure, and stops once it's predicted to gain under 8 meV more (16 in r²SCAN, after its first step), so distances may be a few hundredths of an Å off its own minimum, or still the last one's. One k-point can split bonds that should be equal, by as much as 6% for a soft centre in a narrow gap, and so a splitting of that size doesn't show a real distortion. A guest's move off its site may be false too. Orbitals are Kohn–Sham ones at the supercell's one k-point, which misses the band edges, and count from that functional's own valence-band top with no correction for the cell's charge, so they aren't transition levels. The nearest atoms needn't all be bonded.", "host_band_edges_on_r²SCAN+rVV10's_structure_with_the_mean_potentials_aligned": {"r²SCAN+rVV10": {"valence_band_top_eV": 0.0, "conduction_band_bottom_eV": 0.73}, "HSE06": {"valence_band_top_eV": -0.23, "conduction_band_bottom_eV": 0.86}}, "host_static_permittivity_in_r²SCAN_principal_values": [13.6, 13.6, 13.6], "r²SCAN+rVV10": {"moments_and_shares": "within VASP's atomic spheres", "nearest_atoms_of_the_replaced_atom_Å": {"Sb": [2.66, 2.66, 2.66, 2.66]}, "by_charge": {"+1": {"no_atom_moved_in_this_functional": true, "nearest_atoms_Å": {"Sb": [2.28, 2.29, 2.3, 2.3]}, "guest_off_its_site_Å": 0.01, "largest_move_of_a_host_atom_Å": 0.38, "the_cell's_moment_μB": 0, "highest_filled_orbital": {"eV": -0.19, "percent_on_the_guest": 1}, "lowest_empty_orbital": {"eV": 0.6, "percent_on_the_guest": 20}}, "0": {"no_atom_moved_in_this_functional": true, "nearest_atoms_Å": {"Sb": [2.32, 2.32, 2.33, 2.33]}, "guest_off_its_site_Å": 0.02, "largest_move_of_a_host_atom_Å": 0.35, "the_cell's_moment_μB": 1, "moment_on_the_guest_μB": 0.12, "highest_filled_orbital": {"eV": 0.48, "percent_on_the_guest": 20}, "lowest_empty_orbital": {"eV": 0.74, "percent_on_the_guest": 19}}, "-1": {"no_atom_moved_in_this_functional": true, "nearest_atoms_Å": {"Sb": [2.34, 2.35, 2.35, 2.36]}, "guest_off_its_site_Å": 0.03, "largest_move_of_a_host_atom_Å": 0.33, "the_cell's_moment_μB": 0, "highest_filled_orbital": {"eV": 0.62, "percent_on_the_guest": 19}, "lowest_empty_orbital": {"eV": 1.42, "percent_on_the_guest": 1}}}}, "HSE06": {"moments_and_shares": "Hirshfeld's and Voronoi's, in our DFT code", "nearest_atoms_of_the_replaced_atom_Å": {"Sb": [2.65, 2.65, 2.66, 2.66]}, "by_charge": {"+1": {"nearest_atoms_Å": {"Sb": [2.28, 2.29, 2.3, 2.3]}, "guest_off_its_site_Å": 0.02, "largest_move_of_a_host_atom_Å": 0.37, "the_cell's_moment_μB": 0, "highest_filled_orbital": {"eV": -0.23, "percent_on_the_guest": 1}, "lowest_empty_orbital": {"eV": 1.02, "percent_on_the_guest": 12}}, "0": {"no_atom_moved_in_this_functional": true, "nearest_atoms_Å": {"Sb": [2.32, 2.32, 2.32, 2.33]}, "guest_off_its_site_Å": 0.02, "largest_move_of_a_host_atom_Å": 0.35, "the_cell's_moment_μB": 1, "moment_on_the_guest_μB": 0.12, "highest_filled_orbital": {"eV": 0.61, "percent_on_the_guest": 13}, "lowest_empty_orbital": {"eV": 1.12, "percent_on_the_guest": 12}}, "-1": {"nearest_atoms_Å": {"Sb": [2.35, 2.36, 2.36, 2.37]}, "guest_off_its_site_Å": 0.02, "largest_move_of_a_host_atom_Å": 0.33, "the_cell's_moment_μB": 0, "highest_filled_orbital": {"eV": 0.73, "percent_on_the_guest": 13}, "lowest_empty_orbital": {"eV": 1.8, "percent_on_the_guest": 2}}}}, "DD-RSH-CAM": {"moments_and_shares": "Hirshfeld's and Voronoi's, in our DFT code", "nearest_atoms_of_the_replaced_atom_Å": {"Sb": [2.65, 2.65, 2.65, 2.65]}, "by_charge": {"+1": {"no_atom_moved_in_this_functional": true, "nearest_atoms_Å": {"Sb": [2.27, 2.28, 2.29, 2.3]}, "guest_off_its_site_Å": 0.01, "largest_move_of_a_host_atom_Å": 0.38, "the_cell's_moment_μB": 0, "highest_filled_orbital": {"eV": -0.21, "percent_on_the_guest": 1}, "lowest_empty_orbital": {"eV": 0.95, "percent_on_the_guest": 12}}, "0": {"no_atom_moved_in_this_functional": true, "nearest_atoms_Å": {"Sb": [2.31, 2.31, 2.32, 2.32]}, "guest_off_its_site_Å": 0.02, "largest_move_of_a_host_atom_Å": 0.35, "the_cell's_moment_μB": 1, "moment_on_the_guest_μB": 0.13, "highest_filled_orbital": {"eV": 0.51, "percent_on_the_guest": 12}, "lowest_empty_orbital": {"eV": 1.06, "percent_on_the_guest": 12}}, "-1": {"nearest_atoms_Å": {"Sb": [2.34, 2.35, 2.35, 2.36]}, "guest_off_its_site_Å": 0.02, "largest_move_of_a_host_atom_Å": 0.33, "the_cell's_moment_μB": 0, "highest_filled_orbital": {"eV": 0.63, "percent_on_the_guest": 12}, "lowest_empty_orbital": {"eV": 1.79, "percent_on_the_guest": 2}}}}}, "structure": {"host": {"relaxed_in": "r²SCAN+rVV10", "relaxed_by": "our DFT code", "cell": {"a": 4.338, "c": 6.129}, "sites": [["Ga", "1a", 0, 0, 0], ["Al", "1c", 0.5, 0.5, 0.5], ["Sb", "2g", 0, 0.5, 0.2487]], "starting_structure": "an ordered model of a disordered alloy, made by putting other elements into a structure from the Materials Project or the Crystallography Open Database and relaxing it with the learned potential PET-OMat"}, "defect_in_r²SCAN+rVV10": {"supercell_vectors_Å": [[-4.338, -8.677, -6.129], [4.338, -8.677, 6.129], [-8.677, 4.338, 6.129]], "the_16_nearest_atoms_from_the_guest_by_charge_Å": {"+1": [["Sb", -0.01, 1.88, 1.3], ["Sb", -0.01, -1.88, 1.31], ["Sb", 1.87, 0.0, -1.34], ["Sb", -1.89, 0.01, -1.31], ["Ga", 2.15, 2.05, 2.97], ["Ga", 2.07, -2.14, -2.98], ["Ga", -2.08, -2.14, -2.99], ["Ga", 2.15, -2.08, 2.98], ["Ga", -2.15, 2.09, 2.98], ["Ga", -2.15, -2.09, 2.98], ["Ga", -2.08, 2.16, -2.98], ["Ga", 2.09, 2.15, -2.98], ["Al", -4.25, 0.03, 0.09], ["Al", 4.26, -0.03, -0.01], ["Al", -0.03, -4.29, -0.05], ["Al", 0.04, 4.29, -0.05]], "0": [["Sb", -0.01, 1.92, 1.3], ["Sb", -0.01, -1.93, 1.3], ["Sb", -1.9, 0.01, -1.35], ["Sb", 1.89, 0.0, -1.36], ["Ga", 2.12, 2.1, 2.97], ["Ga", 2.12, -2.12, 2.96], ["Ga", -2.12, -2.12, 2.97], ["Ga", -2.13, 2.13, 2.96], ["Ga", 2.1, -2.13, -2.99], ["Ga", -2.1, 2.14, -2.99], ["Ga", 2.11, 2.13, -3.0], ["Al", -4.24, 0.03, 0.04], ["Ga", -2.1, -2.13, -3.01], ["Al", 4.26, -0.02, -0.03], ["Al", 0.02, 4.29, -0.02], ["Al", -0.02, -4.29, -0.03]], "-1": [["Sb", -1.89, -0.01, -1.37], ["Sb", -0.01, -1.96, 1.29], ["Sb", 1.9, -0.01, -1.38], ["Sb", -0.01, 1.96, 1.32], ["Ga", 2.09, -2.15, 2.95], ["Ga", -2.1, -2.15, 2.96], ["Al", -4.23, 0.03, -0.01], ["Ga", 2.09, 2.16, 2.97], ["Ga", -2.11, 2.16, 2.96], ["Ga", -2.12, 2.11, -3.0], ["Al", 4.25, -0.01, -0.05], ["Ga", 2.14, -2.12, -3.0], ["Ga", 2.14, 2.11, -3.01], ["Ga", -2.13, -2.12, -3.03], ["Al", -0.01, 4.27, 0.0], ["Al", -0.02, -4.3, 0.0]]}}}, "notes": {"on all the methods": ["Charges from +1 to −3 were calculated, in a supercell of 48 atoms whose images lie 11.5 Å apart. There, at one mean-value k-point, away from Γ, VASP relaxed 44 defect structures with PBEsol, and then, with r²SCAN+rVV10, the best at each charge that the defect held. A relaxation stops, often at its first step in the second functional, once it is predicted to gain under 4 meV more in the first or 8 meV in the second (16 after its first step), and that gain is counted. One that runs out of steps may have up to 50 meV left. The size correction (after Kumagai and Oba) uses a static permittivity of 13.6. Of the structures in PBEsol, 20 began from random distortions, at charges of +1, 0 and −1. Where PBEsol left other forms near the best there, the lowest few were relaxed in r²SCAN+rVV10 too. Last, five in PBEsol began from the best structure of a nearby charge. That stage found no clearly lower state that is counted.", "Only the nearest neighbours are listed, so longer bonds may be left out.", "Every value leaves out spin–orbit coupling, which in r²SCAN+rVV10 narrows the host's gap by 0.21 eV (28%).", "The host was relaxed with its symmetry kept. On a coarser k-mesh that both codes took, VASP's gap with the supercell's PAW files differs from our DFT code's in HSE06 by +0.032 eV (+2.9%), and in DD-RSH-CAM by +0.132 eV (+11.2%). The conduction-band bottom is set by our DFT code's gap, so depths below it from VASP's cells would change by as much against VASP's own.", "DD-RSH-CAM's share of exact exchange comes from the electronic permittivity in r²SCAN, and wasn't made self-consistent. Fitted to the screening in the random-phase approximation on r²SCAN's bands, its inverse range is 1.15 Å⁻¹.", "The search can still miss a lower structure. In 91 settled defects of a random sample, twelve further random starting structures at each charge that they held lowered the least energy at some Fermi level by over 0.1 eV in 11, in r²SCAN's first supercell. The median of those falls was 0.4 eV (17% of the gap), and the largest 1.9 eV. Counting unstable charges too, 27 of 424 states fell by over 0.1 eV. This record's values include no such further random structures.", "To scale any error here, 0.1 eV is 9.1% of this crystal's gap in HSE06. The tests and other runs of ours that the methods' notes cite mostly used earlier builds of the programs."], "on r²SCAN+rVV10": ["Aligned by the mean electrostatic potential, HSE06's valence-band top lies 0.23 eV below r²SCAN+rVV10's, and its conduction-band bottom 0.13 eV above r²SCAN+rVV10's, whose gap is 0.73 eV with the supercell's settings. Unless it is said below, a deep level stays put while those edges move, so its depth changes by that edge's shift.", "With r²SCAN+rVV10, VASP also relaxed the states that are stable or nearly so in a larger supercell, of 96 atoms whose images lie 15.0 Å apart, and corrected them likewise. That changed their energies by −0.01 eV at +1, 0.00 eV at 0 and 0.00 eV at −1. In that cell they and the perfect crystal were last relaxed with four k-points in place of one, which by itself changed their energies by up to 0.08 eV. The results include those changes, while the structures and the relaxation that follows a capture are the first cell's. Any other charge takes the change of the nearest one that was repeated. Counting from the valence-band top, the first cell alone gave (+1/0) at 0.65 eV; (0/−1) at 1.00 eV.", "At a charge of +1, it has 4 Sb at 2.29 Å, where Al had 4 Sb at 2.66 Å. At a charge of 0, with one unpaired electron and 38% of the atoms' spin on one C and one Sb, it has 4 Sb at 2.32 Å, where Al had 4 Sb at 2.66 Å. At a charge of −1, it has 4 Sb at 2.35 Å, where Al had 4 Sb at 2.66 Å.", "These energies put the crystal 4 meV per atom above its competing phases of other formulas, which is within the functional's error, so it is taken as level with them, which narrows the chemical potentials' range or fixes them.", "At a charge of 0 the defect can capture a hole from the valence-band top, which frees 0.67 eV. The atoms then move, by 1.9 amu^½ Å in mass-weighted distance, and give 0.08 eV to phonons, so the emission peaks at 0.59 eV. They relax too little within the cell for the phonons' energy to be told from noise, but by a classical estimate the band is 0.15 eV wide at half its height at 300 K. As it came, that energy is 26 meV, for a Huang–Rhys factor of 3.0, which is only for information. The two states' parabolas cross 1.1 eV up, which is the classical barrier to capture without light. Any error in HSE06's gap passes into these energies. With so little relaxation the barrier can't be told from noise either. In our tests of an earlier version of this method in GaN, emission peaks were 0.15 to 0.9 eV too low, or 4 to 26% of its gap.", "With the Fermi level at the valence-band top, the formation energy is 8.88 eV at a charge of −3. By these runs that charge is never stable, and in a larger cell the defect may not keep it.", "At a charge of −2, where it isn't stable, the last carriers may be the band's own, which only so small a cell holds near the defect. The level (0/−1) lies inside r²SCAN's own conduction band, and would leave the gap if it moved with that edge to HSE06's. The level (0/−1) lies so near the conduction-band bottom that the charge −1 may not be stable.", "The chemical potentials rest on energies at 0 K in r²SCAN+rVV10, by our DFT code, of the elements, the host and any competing phases, each relaxed within its symmetry and searched for lower magnetic states in small cells. Those phases were picked from lists of known and predicted crystals by earlier calculations and learned potentials' estimates, so one may have been missed. Unmeasured cells that seem to be only the host with a little of the guest weren't counted."], "on HSE06": ["Our DFT code then relaxed the perfect cell and five of the defect's structures in HSE06, on the same lattice but without dispersion forces. The perfect cell's atoms moved by up to 0.01 Å, which gained 0.00 eV, and the defect's structures were given the same moves beforehand. The valence-band top and the gap of 1.09 eV are HSE06's by our DFT code for the crystal's own cell, whose atoms were relaxed likewise, but on a k-mesh and with its symmetry kept. That hardly changed the gap.", "At each structure's end our DFT code searched for a lower electronic state, with the net spin free. The atoms were held in that search, so it can miss a state that is lower only once they have moved. For the states that count it found none more than 0.03 eV lower.", "With r²SCAN+rVV10, VASP also relaxed the states that are stable or nearly so in a larger supercell, of 96 atoms whose images lie 15.0 Å apart, and corrected them likewise. That changed their energies by −0.01 eV at +1, 0.00 eV at 0 and 0.00 eV at −1. In that cell they and the perfect crystal were last relaxed with four k-points in place of one, which by itself changed their energies by up to 0.08 eV. HSE06 wasn't run in that cell, and its energies at those charges are given the same changes. Any other charge takes the change of the nearest one that was repeated.", "As the Fermi level rises through the gap, the defect's charge goes from +1 to 0, then −1. (+1/0) lies 0.73 eV above the valence-band top and 0.37 eV below the conduction-band bottom. (0/−1) lies 1.02 eV above the valence-band top and 0.08 eV below the conduction-band bottom.", "Counting from the valence-band top, the study from r²SCAN+rVV10's energies, in the same gap, has (+1/0) at 0.67 eV; (0/−1) at 1.00 eV.", "At a charge of +1, it has 4 Sb at 2.29 Å, where Al had 4 Sb at 2.66 Å. At a charge of 0, with one unpaired electron and 56% of the atoms' spin on four Sb and one C, it has 4 Sb at 2.32 Å, where Al had 4 Sb at 2.66 Å. At a charge of −1, it has 4 Sb at 2.36 Å, where Al had 4 Sb at 2.66 Å.", "The defect's own relaxation in HSE06 gained 0.00 eV at +1, 0.00 eV at 0, 0.01 eV at −1, 0.01 eV at −2 and 0.01 eV at −3.", "At a charge of 0 the defect can capture a hole from the valence-band top, which frees 0.73 eV. The atoms then move, by 1.7 amu^½ Å in mass-weighted distance, and give 0.10 eV to phonons, so the emission peaks at 0.62 eV. Of that relaxation, 0.02 eV is the correction for the cell's size, mostly for the ions' polarisation beyond it. The motion and its forces are only those within the cell. They relax too little within the cell for the phonons' energy to be told from noise, but by a classical estimate the band is 0.17 eV wide at half its height at 300 K. As it came, that energy is 26 meV, for a Huang–Rhys factor of 3.9, which is only for information. The two states' parabolas cross 0.97 eV up, which is the classical barrier to capture without light. Any error in HSE06's gap passes into these energies. With so little relaxation the barrier can't be told from noise either. This hybrid's light, as it's calculated here, wasn't checked against measurement.", "The level (0/−1) lies so near the conduction-band bottom that the charge −1 may not be stable."], "on DD-RSH-CAM": ["Our DFT code then relaxed the perfect cell and five of the defect's structures in DD-RSH-CAM, on the same lattice but without dispersion forces. The perfect cell's atoms moved by up to 0.02 Å, which gained 0.02 eV, and the defect's structures were given the same moves beforehand. The valence-band top and the gap of 1.16 eV are DD-RSH-CAM's by our DFT code for the crystal's own cell, whose atoms were relaxed likewise, but on a k-mesh and with its symmetry kept. That narrowed the gap by 0.01 eV. DD-RSH-CAM's share of exact exchange falls from 100% at short range to 8% at long range, which is the inverse of the crystal's electronic permittivity, and is half way between at 0.4 Å.", "At each structure's end our DFT code searched for a lower electronic state, with the net spin free. The atoms were held in that search, so it can miss a state that is lower only once they have moved. For the states that count it found none more than 0.03 eV lower.", "With r²SCAN+rVV10, VASP also relaxed the states that are stable or nearly so in a larger supercell, of 96 atoms whose images lie 15.0 Å apart, and corrected them likewise. That changed their energies by −0.01 eV at +1, 0.00 eV at 0 and 0.00 eV at −1. In that cell they and the perfect crystal were last relaxed with four k-points in place of one, which by itself changed their energies by up to 0.08 eV. DD-RSH-CAM wasn't run in that cell, and its energies at those charges are given the same changes. Any other charge takes the change of the nearest one that was repeated.", "As the Fermi level rises through the gap, the defect's charge goes from +1 to 0, then −1. (+1/0) lies 0.64 eV above the valence-band top and 0.52 eV below the conduction-band bottom. (0/−1) lies 0.95 eV above the valence-band top and 0.21 eV below the conduction-band bottom.", "Counting from the valence-band top, the study from r²SCAN+rVV10's energies, in HSE06's gap of 1.1 eV, has (+1/0) at 0.67 eV; (0/−1) at 1.00 eV. That puts (+1/0) 0.42 eV and (0/−1) 0.10 eV below HSE06's conduction-band bottom.", "At a charge of +1, it has 4 Sb at 2.29 Å, where Al had 4 Sb at 2.65 Å. At a charge of 0, with one unpaired electron and 56% of the atoms' spin on one C and four Sb, it has 4 Sb at 2.32 Å, where Al had 4 Sb at 2.65 Å. At a charge of −1, it has 4 Sb at 2.35 Å, where Al had 4 Sb at 2.65 Å.", "The defect's own relaxation in DD-RSH-CAM gained 0.00 eV at +1, 0.00 eV at 0, 0.00 eV at −1, 0.01 eV at −2 and 0.01 eV at −3.", "At a charge of 0 the defect can capture a hole from the valence-band top, which frees 0.64 eV. The atoms then move, by 1.9 amu^½ Å in mass-weighted distance, and give 0.10 eV to phonons, so the emission peaks at 0.55 eV. They relax too little within the cell for the phonons' energy to be told from noise, but by a classical estimate the band is 0.17 eV wide at half its height at 300 K. As it came, that energy is 25 meV, for a Huang–Rhys factor of 3.9, which is only for information. The two states' parabolas cross 0.78 eV up, which is the classical barrier to capture without light. Any error in DD-RSH-CAM's gap passes into these energies. With so little relaxation the barrier can't be told from noise either. This hybrid's light, as it's calculated here, wasn't checked against measurement."]}, "run_times": ["HSE06 single point, with a search for lower states, in our DFT code, 2 runs (48 atoms): 92 to 397 s each on 8 vCPUs (AMD EPYC, Intel Xeon).", "HSE06 relaxation, with a search for lower states, in our DFT code, 6 runs (48 atoms): 243 to 1,097 s each on 8 vCPUs (AMD EPYC, Intel Xeon).", "HSE06 band edges of the host in our DFT code, 2 runs (4 atoms): 9 to 11 s each on 16 vCPUs (AMD EPYC).", "HSE06 relaxation of the host's own cell in our DFT code (4 atoms): 20 s on 8 vCPUs (Intel Xeon).", "DD-RSH-CAM single point, with a search for lower states, in our DFT code, 2 runs (48 atoms): 215 to 626 s each on 8 vCPUs (Intel Xeon).", "DD-RSH-CAM relaxation, with a search for lower states, in our DFT code, 6 runs (48 atoms): 193 to 2,211 s each on 8 vCPUs (AMD EPYC, Intel Xeon).", "DD-RSH-CAM band edges of the host in our DFT code, 2 runs (4 atoms): 13 to 17 s each on 16 vCPUs (AMD EPYC).", "DD-RSH-CAM relaxation of the host's own cell in our DFT code (4 atoms): 11 s on 8 vCPUs (AMD EPYC).", "HSE06 single point of a reference in our DFT code, 2 runs (1 to 4 atoms): 7 to 16 s each on 8 vCPUs (AMD EPYC).", "r²SCAN+rVV10 single point, with a search for lower states, in our DFT code, 4 runs (48 atoms): 35 to 118 s each on 8 vCPUs (AMD EPYC, Intel Xeon).", "r²SCAN+rVV10 single point of a reference in our DFT code, 2 runs (1 to 4 atoms): 4 s each on 8 vCPUs (AMD EPYC).", "G₀W₀ of the host in our DFT code (4 atoms): 17 s on 16 vCPUs (AMD EPYC).", "G₀W₀ of a doped supercell in our DFT code, 2 runs (48 atoms): 65 to 66 s each on 16 vCPUs (AMD EPYC)."]}